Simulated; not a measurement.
{"material": "amorphous Al₀.₈Sc₀.₂O₁.₅ on 4H-SiC", "family": "amorphous insulators on GaN and silicon carbide", "design": {"channel": "4H-SiC", "host": "Al", "guest": "Sc", "share": 0.2, "nitrogen": 0}, "what": "one periodic stack of amorphous Al₀.₈Sc₀.₂O₁.₅ and 4H-SiC(0001), with two interfaces", "formula": "Al35Sc9C120H24O78Si120", "method": "Quenched from the melt with the learned potential PET-MAD, and partly relaxed in r²SCAN with the channel's inner planes held. The barriers use this stack's line-up, HSE06 edges for the channel, and dielectric-dependent PBE0 edges for the vibrating glass. The channel is two mirrored halves, whose backs are capped with hydrogen and face each other across a gap.", "check_against_measurements": {"summary": "Barriers for holes were compared with 18 photoemission values from three groups, mostly of simple oxides on GaN. A change of insulator within one group's values was 0.63 eV off, against 1.03 eV for predicting no change, but among the metal oxides alone it was hardly better than predicting no change. Barriers for electrons failed the same check (1.6 eV off, no better than no change), and oxynitrides, the interface's own dipole and the other properties are unchecked.", "properties": {"barrier for holes": {"bar": "missed, with an error in a change of 0.63 eV, where 0.5 was allowed and predicting no change gives 1.03", "least_change_taken_as_resolved": "0.65 eV"}}, "failed": {"barrier for electrons": "an error in a change of 1.63 eV, against a bar of 0.50 and 1.60 for predicting no change"}}, "caveats": ["The hybrid's gaps of these glasses can miss those of real films by about 2 eV either way. Silica's is 9.9 eV against a measured 8.9 (Afanas'ev and Stesmans, 2000), and MgO's barriers on GaN are 2.3 eV for holes and 0.1 for electrons, against a measured 1.2 and 2.8 (Supardan and colleagues, 2019)."], "caution": "Some of these results are doubtful; see the notes after them.", "against_photoemission": "This very pair wasn't compared. In the check's Al₂O₃ on 4H-SiC, the insulator's conduction edge over the channel's valence edge is 0.82 eV below one group's measured value, and the barrier for holes is 0.71 eV above one group's measured value. This design may miss by another amount.", "quench_ps": 14.1, "barriers_ev": {"electrons": 1.332, "holes": 2.512}, "r2scan_gap_at_one_k_point_ev": 2.834, "largest_force_left_ev_angstrom": 0.046, "structure_from_learned_potential": {"lattice_angstrom": [[9.228, 5.328, 0.0], [-9.228, 5.328, 0.0], [0.0, 0.0, 44.945]], "sites_fractional": [["Si", 0.0033, 0.5047, 0.6094], ["Si", 0.1697, 0.8359, 0.6099], ["Si", 0.0046, 0.0047, 0.6081], ["Si", 0.1714, 0.3361, 0.6108], ["Si", 0.3404, 0.6729, 0.6121], ["Si", 0.341, 0.1731, 0.6098], ["Si", 0.5013, 0.5038, 0.6089], ["Si", 0.667, 0.8341, 0.612], ["Si", 0.503, 0.0052, 0.6106], ["Si", 0.6699, 0.3394, 0.6092], ["Si", 0.8318, 0.6653, 0.6073], ["Si", 0.8369, 0.1719, 0.611], ["C", 0.173, 0.6714, 0.5966], ["C", 0.3353, 0.0031, 0.5963], ["C", 0.1716, 0.1701, 0.5957], ["C", 0.3355, 0.505, 0.5964], ["C", 0.5035, 0.8385, 0.5967], ["C", 0.504, 0.3388, 0.5949], ["C", 0.6674, 0.6694, 0.5955], ["C", 0.8345, 0.002, 0.597], ["C", 0.669, 0.1712, 0.5965], ["C", 0.8352, 0.5017, 0.5948], ["C", 0.0013, 0.8341, 0.5956], ["C", 0.0043, 0.3367, 0.5966], ["Si", 0.1685, 0.6676, 0.5542], ["Si", 0.3336, 0.0003, 0.554], ["Si", 0.1677, 0.1675, 0.5537], ["Si", 0.3333, 0.5011, 0.5541], ["Si", 0.5005, 0.8342, 0.5544], ["Si", 0.5006, 0.3342, 0.5534], ["Si", 0.6663, 0.6671, 0.5536], ["Si", 0.8328, 0.0001, 0.5543], ["Si", 0.6669, 0.1672, 0.5541], ["Si", 0.8332, 0.4997, 0.5532], ["Si", 0.0004, 0.8333, 0.5534], ["Si", 0.0009, 0.3337, 0.5542], ["C", 0.1667, 0.5, 0.5398], ["C", 0.3333, 0.8333, 0.5398], ["C", 0.1667, 1.0, 0.5398], ["C", 0.3333, 0.3333, 0.5398], ["C", 0.5, 0.6667, 0.5398], ["C", 0.5, 0.1667, 0.5398], ["C", 0.6667, 0.5, 0.5398], ["C", 0.8333, 0.8333, 0.5398], ["C", 0.6667, 1.0, 0.5398], ["C", 0.8333, 0.3333, 0.5398], ["C", 0.0, 0.6667, 0.5398], ["C", 0.0, 0.1667, 0.5398], ["Si", 0.1667, 0.5, 0.4977], ["Si", 0.3333, 0.8333, 0.4977], ["Si", 0.1667, 1.0, 0.4977], ["Si", 0.3333, 0.3333, 0.4977], ["Si", 0.5, 0.6667, 0.4977], ["Si", 0.5, 0.1667, 0.4977], ["Si", 0.6667, 0.5, 0.4977], ["Si", 0.8333, 0.8333, 0.4977], ["Si", 0.6667, 1.0, 0.4977], ["Si", 0.8333, 0.3333, 0.4977], ["Si", 0.0, 0.6667, 0.4977], ["Si", 0.0, 0.1667, 0.4977], ["C", 0.1667, 0.6667, 0.4837], ["C", 0.3333, 0.0, 0.4837], ["C", 0.1667, 0.1667, 0.4837], ["C", 0.3333, 0.5, 0.4837], ["C", 0.5, 0.8333, 0.4837], ["C", 0.5, 0.3333, 0.4837], ["C", 0.6667, 0.6667, 0.4837], ["C", 0.8333, 0.0, 0.4837], ["C", 0.6667, 0.1667, 0.4837], ["C", 0.8333, 0.5, 0.4837], ["C", 0.0, 0.8333, 0.4837], ["C", 0.0, 0.3333, 0.4837], ["Si", 0.1667, 0.6667, 0.4417], ["Si", 0.3333, 0.0, 0.4417], ["Si", 0.1667, 0.1667, 0.4417], ["Si", 0.3333, 0.5, 0.4417], ["Si", 0.5, 0.8333, 0.4417], ["Si", 0.5, 0.3333, 0.4417], ["Si", 0.6667, 0.6667, 0.4417], ["Si", 0.8333, 0.0, 0.4417], ["Si", 0.6667, 0.1667, 0.4417], ["Si", 0.8333, 0.5, 0.4417], ["Si", 0.0, 0.8333, 0.4417], ["Si", 0.0, 0.3333, 0.4417], ["C", 1.0, 0.5, 0.4278], ["C", 0.1667, 0.8333, 0.4278], ["C", 0.0, 0.0, 0.4278], ["C", 0.1667, 0.3333, 0.4278], ["C", 0.3333, 0.6667, 0.4278], ["C", 0.3333, 0.1667, 0.4278], ["C", 0.5, 0.5, 0.4278], ["C", 0.6667, 0.8333, 0.4278], ["C", 0.5, 1.0, 0.4278], ["C", 0.6667, 0.3333, 0.4278], ["C", 0.8333, 0.6667, 0.4278], ["C", 0.8333, 0.1667, 0.4278], ["Si", 1.0, 0.5, 0.3856], ["Si", 0.1667, 0.8333, 0.3856], ["Si", 0.0, 0.0, 0.3856], ["Si", 0.1667, 0.3333, 0.3856], ["Si", 0.3333, 0.6667, 0.3856], ["Si", 0.3333, 0.1667, 0.3856], ["Si", 0.5, 0.5, 0.3856], ["Si", 0.6667, 0.8333, 0.3856], ["Si", 0.5, 1.0, 0.3856], ["Si", 0.6667, 0.3333, 0.3856], ["Si", 0.8333, 0.6667, 0.3856], ["Si", 0.8333, 0.1667, 0.3856], ["C", 0.1667, 0.6667, 0.3716], ["C", 0.3333, 0.0, 0.3716], ["C", 0.1667, 0.1667, 0.3716], ["C", 0.3333, 0.5, 0.3716], ["C", 0.5, 0.8333, 0.3716], ["C", 0.5, 0.3333, 0.3716], ["C", 0.6667, 0.6667, 0.3716], ["C", 0.8333, 0.0, 0.3716], ["C", 0.6667, 0.1667, 0.3716], ["C", 0.8333, 0.5, 0.3716], ["C", 0.0, 0.8333, 0.3716], ["C", 0.0, 0.3333, 0.3716], ["H", 0.1667, 0.6667, 0.3478], ["H", 0.3333, 0.0, 0.3478], ["H", 0.1667, 0.1667, 0.3478], ["H", 0.3333, 0.5, 0.3478], ["H", 0.5, 0.8333, 0.3478], ["H", 0.5, 0.3333, 0.3478], ["H", 0.6667, 0.6667, 0.3478], ["H", 0.8333, 0.0, 0.3478], ["H", 0.6667, 0.1667, 0.3478], ["H", 0.8333, 0.5, 0.3478], ["H", 0.0, 0.8333, 0.3478], ["H", 0.0, 0.3333, 0.3478], ["Si", 0.996, 0.4986, 0.0007], ["Si", 0.1615, 0.8306, 0.9993], ["Si", 0.9979, 0.002, 0.9997], ["Si", 0.1642, 0.335, 0.0017], ["Si", 0.3256, 0.6597, 0.9987], ["Si", 0.3287, 0.1681, 0.0], ["Si", 0.4989, 0.5036, 0.0002], ["Si", 0.6636, 0.8303, 0.9983], ["Si", 0.5015, 0.0031, 0.9986], ["Si", 0.662, 0.3335, 0.0006], ["Si", 0.8322, 0.6663, 0.0002], ["Si", 0.8291, 0.1686, 0.0015], ["C", 0.1627, 0.6662, 0.0138], ["C", 0.3307, 0.9996, 0.0121], ["C", 0.1633, 0.1668, 0.0143], ["C", 0.3317, 0.4992, 0.0147], ["C", 0.4959, 0.8319, 0.0119], ["C", 0.4957, 0.3339, 0.0138], ["C", 0.6662, 0.6671, 0.014], ["C", 0.83, 0.9995, 0.013], ["C", 0.6628, 0.167, 0.0148], ["C", 0.8303, 0.4989, 0.0143], ["C", 0.9985, 0.8355, 0.0137], ["C", 0.9981, 0.3344, 0.0147], ["Si", 0.1662, 0.6668, 0.0559], ["Si", 0.3329, 0.9997, 0.0554], ["Si", 0.1662, 0.1666, 0.0563], ["Si", 0.3334, 0.5001, 0.0563], ["Si", 0.4993, 0.833, 0.055], ["Si", 0.4991, 0.3335, 0.056], ["Si", 0.6666, 0.6668, 0.0559], ["Si", 0.8325, 0.9993, 0.0556], ["Si", 0.6657, 0.1664, 0.0563], ["Si", 0.8328, 0.4998, 0.0562], ["Si", 0.9998, 0.8339, 0.0559], ["Si", 0.9998, 0.3339, 0.0565], ["C", 0.1667, 0.5, 0.0699], ["C", 0.3333, 0.8333, 0.0699], ["C", 0.1667, 1.0, 0.0699], ["C", 0.3333, 0.3333, 0.0699], ["C", 0.5, 0.6667, 0.0699], ["C", 0.5, 0.1667, 0.0699], ["C", 0.6667, 0.5, 0.0699], ["C", 0.8333, 0.8333, 0.0699], ["C", 0.6667, 1.0, 0.0699], ["C", 0.8333, 0.3333, 0.0699], ["C", 0.0, 0.6667, 0.0699], ["C", 0.0, 0.1667, 0.0699], ["Si", 0.1667, 0.5, 0.112], ["Si", 0.3333, 0.8333, 0.112], ["Si", 0.1667, 1.0, 0.112], ["Si", 0.3333, 0.3333, 0.112], ["Si", 0.5, 0.6667, 0.112], ["Si", 0.5, 0.1667, 0.112], ["Si", 0.6667, 0.5, 0.112], ["Si", 0.8333, 0.8333, 0.112], ["Si", 0.6667, 1.0, 0.112], ["Si", 0.8333, 0.3333, 0.112], ["Si", 0.0, 0.6667, 0.112], ["Si", 0.0, 0.1667, 0.112], ["C", 0.1667, 0.6667, 0.1261], ["C", 0.3333, 0.0, 0.1261], ["C", 0.1667, 0.1667, 0.1261], ["C", 0.3333, 0.5, 0.1261], ["C", 0.5, 0.8333, 0.1261], ["C", 0.5, 0.3333, 0.1261], ["C", 0.6667, 0.6667, 0.1261], ["C", 0.8333, 0.0, 0.1261], ["C", 0.6667, 0.1667, 0.1261], ["C", 0.8333, 0.5, 0.1261], ["C", 0.0, 0.8333, 0.1261], ["C", 0.0, 0.3333, 0.1261], ["Si", 0.1667, 0.6667, 0.1681], ["Si", 0.3333, 0.0, 0.1681], ["Si", 0.1667, 0.1667, 0.1681], ["Si", 0.3333, 0.5, 0.1681], ["Si", 0.5, 0.8333, 0.1681], ["Si", 0.5, 0.3333, 0.1681], ["Si", 0.6667, 0.6667, 0.1681], ["Si", 0.8333, 0.0, 0.1681], ["Si", 0.6667, 0.1667, 0.1681], ["Si", 0.8333, 0.5, 0.1681], ["Si", 0.0, 0.8333, 0.1681], ["Si", 0.0, 0.3333, 0.1681], ["C", 1.0, 0.5, 0.1819], ["C", 0.1667, 0.8333, 0.1819], ["C", 0.0, 0.0, 0.1819], ["C", 0.1667, 0.3333, 0.1819], ["C", 0.3333, 0.6667, 0.1819], ["C", 0.3333, 0.1667, 0.1819], ["C", 0.5, 0.5, 0.1819], ["C", 0.6667, 0.8333, 0.1819], ["C", 0.5, 1.0, 0.1819], ["C", 0.6667, 0.3333, 0.1819], ["C", 0.8333, 0.6667, 0.1819], ["C", 0.8333, 0.1667, 0.1819], ["Si", 1.0, 0.5, 0.2241], ["Si", 0.1667, 0.8333, 0.2241], ["Si", 0.0, 0.0, 0.2241], ["Si", 0.1667, 0.3333, 0.2241], ["Si", 0.3333, 0.6667, 0.2241], ["Si", 0.3333, 0.1667, 0.2241], ["Si", 0.5, 0.5, 0.2241], ["Si", 0.6667, 0.8333, 0.2241], ["Si", 0.5, 1.0, 0.2241], ["Si", 0.6667, 0.3333, 0.2241], ["Si", 0.8333, 0.6667, 0.2241], ["Si", 0.8333, 0.1667, 0.2241], ["C", 0.1667, 0.6667, 0.2381], ["C", 0.3333, 0.0, 0.2381], ["C", 0.1667, 0.1667, 0.2381], ["C", 0.3333, 0.5, 0.2381], ["C", 0.5, 0.8333, 0.2381], ["C", 0.5, 0.3333, 0.2381], ["C", 0.6667, 0.6667, 0.2381], ["C", 0.8333, 0.0, 0.2381], ["C", 0.6667, 0.1667, 0.2381], ["C", 0.8333, 0.5, 0.2381], ["C", 0.0, 0.8333, 0.2381], ["C", 0.0, 0.3333, 0.2381], ["H", 0.1667, 0.6667, 0.2619], ["H", 0.3333, 0.0, 0.2619], ["H", 0.1667, 0.1667, 0.2619], ["H", 0.3333, 0.5, 0.2619], ["H", 0.5, 0.8333, 0.2619], ["H", 0.5, 0.3333, 0.2619], ["H", 0.6667, 0.6667, 0.2619], ["H", 0.8333, 0.0, 0.2619], ["H", 0.6667, 0.1667, 0.2619], ["H", 0.8333, 0.5, 0.2619], ["H", 0.0, 0.8333, 0.2619], ["H", 0.0, 0.3333, 0.2619], ["O", 0.1556, 0.8343, 0.6471], ["Al", 0.0475, 0.065, 0.6816], ["O", 0.3279, 0.8388, 0.9116], ["O", 0.8158, 0.9648, 0.835], ["O", 0.1186, 0.8797, 0.7969], ["O", 0.4085, 0.9104, 0.8147], ["O", 0.1171, 0.4452, 0.9142], ["O", 0.9965, 0.519, 0.6444], ["O", 0.6893, 0.349, 0.752], ["O", 0.8061, 0.8164, 0.9143], ["O", 0.8444, 0.2071, 0.741], ["O", 0.2838, 0.6736, 0.8652], ["O", 0.2016, 0.6413, 0.809], ["Al", 0.4201, 0.7637, 0.8942], ["Sc", 0.3323, 0.9855, 0.9335], ["Al", 0.8032, 0.6656, 0.8958], ["O", 0.0706, 0.3183, 0.8008], ["O", 0.4953, 0.0169, 0.6472], ["Al", 0.5332, 0.3159, 0.7749], ["O", 0.965, 0.8761, 0.694], ["O", 0.1533, 0.3299, 0.9645], ["Al", 0.9892, 0.6541, 0.9462], ["O", 0.3062, 0.3417, 0.9204], ["O", 0.6662, 0.3497, 0.6466], ["Al", 0.5138, 0.4865, 0.7182], ["Al", 0.2929, 0.0526, 0.8106], ["Al", 0.7946, 0.7642, 0.7188], ["Sc", 0.5344, 0.619, 0.7851], ["O", 0.8332, 0.6626, 0.6449], ["O", 0.4474, 0.6426, 0.9172], ["O", 0.6573, 0.6351, 0.6914], ["Al", 0.6712, 0.8066, 0.8525], ["Al", 0.0774, 0.7057, 0.8109], ["O", 0.6129, 0.6193, 0.7445], ["Al", 0.3699, 0.193, 0.7124], ["O", 0.8517, 0.5432, 0.6965], ["O", 0.4239, 0.3137, 0.7432], ["Al", 0.9247, 0.1028, 0.7384], ["O", 0.7842, 0.7619, 0.7986], ["Al", 0.989, 0.818, 0.6594], ["O", 0.5551, 0.0219, 0.7482], ["Al", 0.5491, 0.0248, 0.7899], ["O", 0.8249, 0.1876, 0.9657], ["Al", 0.2911, 0.4994, 0.9358], ["O", 0.0156, 0.0228, 0.9627], ["O", 0.7674, 0.9119, 0.7277], ["Sc", 0.9175, 0.1923, 0.8301], ["Al", 0.6838, 0.1966, 0.7339], ["O", 0.1478, 0.8151, 0.9621], ["Al", 0.1528, 0.4957, 0.7852], ["O", 0.1161, 0.252, 0.7431], ["Al", 0.1679, 0.0924, 0.8727], ["Sc", 0.1665, 0.4391, 0.7208], ["O", 0.9179, 0.5894, 0.7908], ["Al", 0.6559, 0.1946, 0.9398], ["O", 0.6458, 0.5448, 0.9153], ["O", 0.3609, 0.6865, 0.649], ["O", 0.5869, 0.8604, 0.8777], ["O", 0.3113, 0.4855, 0.7748], ["Al", 0.9559, 0.3245, 0.9405], ["O", 0.9895, 0.496, 0.9631], ["O", 0.7433, 0.684, 0.86], ["O", 0.4001, 0.06, 0.6978], ["Al", 0.0115, 0.5497, 0.6817], ["Al", 0.5362, 0.178, 0.6691], ["O", 0.5885, 0.4635, 0.7999], ["Al", 0.3421, 0.3419, 0.666], ["O", 0.1697, 0.6852, 0.6977], ["O", 0.4975, 0.5034, 0.6462], ["O", 0.1891, 0.3271, 0.6465], ["O", 0.8383, 0.1772, 0.6464], ["O", 0.5147, 0.0277, 0.9621], ["Al", 0.9543, 0.8515, 0.7776], ["O", 0.4771, 0.1473, 0.7922], ["O", 0.9735, 0.3579, 0.8614], ["Al", 0.7027, 0.5092, 0.6712], ["O", 0.9901, 0.1698, 0.9207], ["Al", 0.6153, 0.6792, 0.9353], ["O", 0.3691, 0.4879, 0.6969], ["O", 0.5008, 0.1771, 0.9186], ["O", 0.0038, 0.3913, 0.6943], ["O", 0.987, 0.6526, 0.8455], ["Sc", 0.8958, 0.5391, 0.7468], ["Al", 0.0462, 0.2906, 0.8886], ["Sc", 0.5036, 0.3559, 0.9331], ["O", 0.5198, 0.3527, 0.691], ["O", 0.5019, 0.5144, 0.9636], ["O", 0.37, 0.1983, 0.6458], ["O", 0.5174, 0.7062, 0.8267], ["Al", 0.5911, 0.8794, 0.7356], ["O", 0.3145, 0.1715, 0.9629], ["Al", 0.513, 0.681, 0.6719], ["O", 0.8485, 0.6654, 0.9642], ["Sc", 0.0649, 0.5731, 0.8757], ["O", 0.0802, 0.5184, 0.7521], ["O", 0.0802, 0.1856, 0.8633], ["Sc", 0.7755, 0.596, 0.8216], ["Al", 0.3723, 0.7452, 0.8303], ["O", 0.4901, 0.794, 0.7024], ["O", 0.2992, 0.6231, 0.9639], ["O", 0.9322, 0.0091, 0.7737], ["Al", 0.8591, 0.2189, 0.6839], ["O", 0.956, 0.645, 0.9074], ["O", 0.7329, 0.0931, 0.8016], ["Al", 0.7622, 0.9353, 0.7958], ["O", 0.6863, 0.2001, 0.694], ["O", 0.6526, 0.8125, 0.6476], ["Al", 0.9412, 0.9817, 0.9259], ["O", 0.2263, 0.1874, 0.6927], ["Sc", 0.3417, 0.8414, 0.6803], ["Al", 0.1961, 0.283, 0.7787], ["O", 0.9115, 0.7438, 0.7452], ["O", 0.942, 0.1231, 0.6974], ["O", 0.2591, 0.0462, 0.8491], ["O", 0.6492, 0.3289, 0.9643], ["O", 0.8099, 0.2893, 0.9175], ["O", 0.5901, 0.8344, 0.7747], ["O", 0.0144, 0.9909, 0.6448], ["Al", 0.1751, 0.1925, 0.942], ["O", 0.6679, 0.8183, 0.9625], ["O", 0.2602, 0.1857, 0.7954], ["O", 0.1311, 0.0376, 0.9113]]}, "structure_after_r2scan": {"lattice_angstrom": [[9.228, 5.328, 0.0], [-9.228, 5.328, 0.0], [0.0, 0.0, 44.945]], "sites_fractional": [["Si", 0.0033, 0.5026, 0.6095], ["Si", 0.17, 0.8342, 0.6094], ["Si", 0.0039, 0.0014, 0.6084], ["Si", 0.1704, 0.3328, 0.6109], ["Si", 0.34, 0.6701, 0.6117], ["Si", 0.3403, 0.1705, 0.6096], ["Si", 0.5001, 0.501, 0.6091], ["Si", 0.6677, 0.8323, 0.6115], ["Si", 0.5029, 0.0027, 0.6104], ["Si", 0.6695, 0.336, 0.6092], ["Si", 0.8312, 0.6623, 0.6076], ["Si", 0.8371, 0.1689, 0.6106], ["C", 0.1725, 0.669, 0.5965], ["C", 0.3356, 0.0013, 0.5961], ["C", 0.1704, 0.167, 0.5958], ["C", 0.3346, 0.502, 0.5963], ["C", 0.5035, 0.8363, 0.5966], ["C", 0.5039, 0.3368, 0.5951], ["C", 0.6671, 0.6665, 0.5957], ["C", 0.8351, 1.0, 0.5968], ["C", 0.6693, 0.1687, 0.5964], ["C", 0.835, 0.4994, 0.5949], ["C", 0.0005, 0.8316, 0.5957], ["C", 0.0041, 0.3349, 0.5966], ["Si", 0.1685, 0.6671, 0.5542], ["Si", 0.3336, 0.0, 0.5539], ["Si", 0.1674, 0.1669, 0.5538], ["Si", 0.3331, 0.5006, 0.5542], ["Si", 0.5005, 0.8339, 0.5544], ["Si", 0.5007, 0.3341, 0.5535], ["Si", 0.6662, 0.6665, 0.5537], ["Si", 0.8331, 0.9997, 0.5543], ["Si", 0.667, 0.1669, 0.5541], ["Si", 0.8331, 0.4992, 0.5533], ["Si", 0.0, 0.8328, 0.5535], ["Si", 0.001, 0.3336, 0.5543], ["C", 0.1667, 0.5, 0.5398], ["C", 0.3333, 0.8333, 0.5398], ["C", 0.1667, 1.0, 0.5398], ["C", 0.3333, 0.3333, 0.5398], ["C", 0.5, 0.6667, 0.5398], ["C", 0.5, 0.1667, 0.5398], ["C", 0.6667, 0.5, 0.5398], ["C", 0.8333, 0.8333, 0.5398], ["C", 0.6667, 1.0, 0.5398], ["C", 0.8333, 0.3333, 0.5398], ["C", 0.0, 0.6667, 0.5398], ["C", 0.0, 0.1667, 0.5398], ["Si", 0.1667, 0.5, 0.4977], ["Si", 0.3333, 0.8333, 0.4977], ["Si", 0.1667, 1.0, 0.4977], ["Si", 0.3333, 0.3333, 0.4977], ["Si", 0.5, 0.6667, 0.4977], ["Si", 0.5, 0.1667, 0.4977], ["Si", 0.6667, 0.5, 0.4977], ["Si", 0.8333, 0.8333, 0.4977], ["Si", 0.6667, 1.0, 0.4977], ["Si", 0.8333, 0.3333, 0.4977], ["Si", 0.0, 0.6667, 0.4977], ["Si", 0.0, 0.1667, 0.4977], ["C", 0.1667, 0.6667, 0.4837], ["C", 0.3333, 0.0, 0.4837], ["C", 0.1667, 0.1667, 0.4837], ["C", 0.3333, 0.5, 0.4837], ["C", 0.5, 0.8333, 0.4837], ["C", 0.5, 0.3333, 0.4837], ["C", 0.6667, 0.6667, 0.4837], ["C", 0.8333, 0.0, 0.4837], ["C", 0.6667, 0.1667, 0.4837], ["C", 0.8333, 0.5, 0.4837], ["C", 0.0, 0.8333, 0.4837], ["C", 0.0, 0.3333, 0.4837], ["Si", 0.1667, 0.6667, 0.4417], ["Si", 0.3333, 0.0, 0.4417], ["Si", 0.1667, 0.1667, 0.4417], ["Si", 0.3333, 0.5, 0.4417], ["Si", 0.5, 0.8333, 0.4417], ["Si", 0.5, 0.3333, 0.4417], ["Si", 0.6667, 0.6667, 0.4417], ["Si", 0.8333, 0.0, 0.4417], ["Si", 0.6667, 0.1667, 0.4417], ["Si", 0.8333, 0.5, 0.4417], ["Si", 0.0, 0.8333, 0.4417], ["Si", 0.0, 0.3333, 0.4417], ["C", 1.0, 0.5, 0.4278], ["C", 0.1667, 0.8333, 0.4278], ["C", 0.0, 0.0, 0.4278], ["C", 0.1667, 0.3333, 0.4278], ["C", 0.3333, 0.6667, 0.4278], ["C", 0.3333, 0.1667, 0.4278], ["C", 0.5, 0.5, 0.4278], ["C", 0.6667, 0.8333, 0.4278], ["C", 0.5, 1.0, 0.4278], ["C", 0.6667, 0.3333, 0.4278], ["C", 0.8333, 0.6667, 0.4278], ["C", 0.8333, 0.1667, 0.4278], ["Si", 1.0, 0.5, 0.3856], ["Si", 0.1667, 0.8333, 0.3856], ["Si", 0.0, 0.0, 0.3856], ["Si", 0.1667, 0.3333, 0.3856], ["Si", 0.3333, 0.6667, 0.3856], ["Si", 0.3333, 0.1667, 0.3856], ["Si", 0.5, 0.5, 0.3856], ["Si", 0.6667, 0.8333, 0.3856], ["Si", 0.5, 1.0, 0.3856], ["Si", 0.6667, 0.3333, 0.3856], ["Si", 0.8333, 0.6667, 0.3856], ["Si", 0.8333, 0.1667, 0.3856], ["C", 0.1667, 0.6667, 0.3716], ["C", 0.3333, 0.0, 0.3716], ["C", 0.1667, 0.1667, 0.3716], ["C", 0.3333, 0.5, 0.3716], ["C", 0.5, 0.8333, 0.3716], ["C", 0.5, 0.3333, 0.3716], ["C", 0.6667, 0.6667, 0.3716], ["C", 0.8333, 0.0, 0.3716], ["C", 0.6667, 0.1667, 0.3716], ["C", 0.8333, 0.5, 0.3716], ["C", 0.0, 0.8333, 0.3716], ["C", 0.0, 0.3333, 0.3716], ["H", 0.1667, 0.6667, 0.3478], ["H", 0.3333, 0.0, 0.3478], ["H", 0.1667, 0.1667, 0.3478], ["H", 0.3333, 0.5, 0.3478], ["H", 0.5, 0.8333, 0.3478], ["H", 0.5, 0.3333, 0.3478], ["H", 0.6667, 0.6667, 0.3478], ["H", 0.8333, 0.0, 0.3478], ["H", 0.6667, 0.1667, 0.3478], ["H", 0.8333, 0.5, 0.3478], ["H", 0.0, 0.8333, 0.3478], ["H", 0.0, 0.3333, 0.3478], ["Si", 0.9962, 0.4968, 0.0006], ["Si", 0.1617, 0.8291, 0.9994], ["Si", 0.998, 0.0001, 0.9999], ["Si", 0.1642, 0.3333, 0.0018], ["Si", 0.3254, 0.6583, 0.9987], ["Si", 0.3289, 0.1665, 0.0001], ["Si", 0.4976, 0.5014, 0.0004], ["Si", 0.6638, 0.8284, 0.998], ["Si", 0.5019, 0.0016, 0.9986], ["Si", 0.662, 0.3322, 0.0006], ["Si", 0.8327, 0.6649, 0.0001], ["Si", 0.829, 0.1671, 0.001], ["C", 0.1628, 0.6647, 0.0138], ["C", 0.331, 0.9983, 0.012], ["C", 0.1634, 0.1655, 0.0144], ["C", 0.3313, 0.498, 0.0148], ["C", 0.4963, 0.8305, 0.0117], ["C", 0.4958, 0.3327, 0.0138], ["C", 0.6661, 0.6653, 0.0138], ["C", 0.8298, 0.9983, 0.0127], ["C", 0.6633, 0.166, 0.0147], ["C", 0.8305, 0.4975, 0.0142], ["C", 0.9985, 0.8341, 0.0137], ["C", 0.9979, 0.3326, 0.0145], ["Si", 0.166, 0.6664, 0.0558], ["Si", 0.3329, 0.9993, 0.0553], ["Si", 0.1662, 0.1664, 0.0563], ["Si", 0.3332, 0.4998, 0.0563], ["Si", 0.4993, 0.8327, 0.0549], ["Si", 0.4991, 0.3333, 0.056], ["Si", 0.6666, 0.6664, 0.0558], ["Si", 0.8323, 0.9991, 0.0555], ["Si", 0.6658, 0.1663, 0.0562], ["Si", 0.8328, 0.4994, 0.0561], ["Si", 0.9998, 0.8336, 0.0558], ["Si", 0.9996, 0.3336, 0.0564], ["C", 0.1667, 0.5, 0.0699], ["C", 0.3333, 0.8333, 0.0699], ["C", 0.1667, 1.0, 0.0699], ["C", 0.3333, 0.3333, 0.0699], ["C", 0.5, 0.6667, 0.0699], ["C", 0.5, 0.1667, 0.0699], ["C", 0.6667, 0.5, 0.0699], ["C", 0.8333, 0.8333, 0.0699], ["C", 0.6667, 1.0, 0.0699], ["C", 0.8333, 0.3333, 0.0699], ["C", 0.0, 0.6667, 0.0699], ["C", 0.0, 0.1667, 0.0699], ["Si", 0.1667, 0.5, 0.112], ["Si", 0.3333, 0.8333, 0.112], ["Si", 0.1667, 1.0, 0.112], ["Si", 0.3333, 0.3333, 0.112], ["Si", 0.5, 0.6667, 0.112], ["Si", 0.5, 0.1667, 0.112], ["Si", 0.6667, 0.5, 0.112], ["Si", 0.8333, 0.8333, 0.112], ["Si", 0.6667, 1.0, 0.112], ["Si", 0.8333, 0.3333, 0.112], ["Si", 0.0, 0.6667, 0.112], ["Si", 0.0, 0.1667, 0.112], ["C", 0.1667, 0.6667, 0.1261], ["C", 0.3333, 0.0, 0.1261], ["C", 0.1667, 0.1667, 0.1261], ["C", 0.3333, 0.5, 0.1261], ["C", 0.5, 0.8333, 0.1261], ["C", 0.5, 0.3333, 0.1261], ["C", 0.6667, 0.6667, 0.1261], ["C", 0.8333, 0.0, 0.1261], ["C", 0.6667, 0.1667, 0.1261], ["C", 0.8333, 0.5, 0.1261], ["C", 0.0, 0.8333, 0.1261], ["C", 0.0, 0.3333, 0.1261], ["Si", 0.1667, 0.6667, 0.1681], ["Si", 0.3333, 0.0, 0.1681], ["Si", 0.1667, 0.1667, 0.1681], ["Si", 0.3333, 0.5, 0.1681], ["Si", 0.5, 0.8333, 0.1681], ["Si", 0.5, 0.3333, 0.1681], ["Si", 0.6667, 0.6667, 0.1681], ["Si", 0.8333, 0.0, 0.1681], ["Si", 0.6667, 0.1667, 0.1681], ["Si", 0.8333, 0.5, 0.1681], ["Si", 0.0, 0.8333, 0.1681], ["Si", 0.0, 0.3333, 0.1681], ["C", 1.0, 0.5, 0.1819], ["C", 0.1667, 0.8333, 0.1819], ["C", 0.0, 0.0, 0.1819], ["C", 0.1667, 0.3333, 0.1819], ["C", 0.3333, 0.6667, 0.1819], ["C", 0.3333, 0.1667, 0.1819], ["C", 0.5, 0.5, 0.1819], ["C", 0.6667, 0.8333, 0.1819], ["C", 0.5, 1.0, 0.1819], ["C", 0.6667, 0.3333, 0.1819], ["C", 0.8333, 0.6667, 0.1819], ["C", 0.8333, 0.1667, 0.1819], ["Si", 1.0, 0.5, 0.2241], ["Si", 0.1667, 0.8333, 0.2241], ["Si", 0.0, 0.0, 0.2241], ["Si", 0.1667, 0.3333, 0.2241], ["Si", 0.3333, 0.6667, 0.2241], ["Si", 0.3333, 0.1667, 0.2241], ["Si", 0.5, 0.5, 0.2241], ["Si", 0.6667, 0.8333, 0.2241], ["Si", 0.5, 1.0, 0.2241], ["Si", 0.6667, 0.3333, 0.2241], ["Si", 0.8333, 0.6667, 0.2241], ["Si", 0.8333, 0.1667, 0.2241], ["C", 0.1667, 0.6667, 0.2381], ["C", 0.3333, 0.0, 0.2381], ["C", 0.1667, 0.1667, 0.2381], ["C", 0.3333, 0.5, 0.2381], ["C", 0.5, 0.8333, 0.2381], ["C", 0.5, 0.3333, 0.2381], ["C", 0.6667, 0.6667, 0.2381], ["C", 0.8333, 0.0, 0.2381], ["C", 0.6667, 0.1667, 0.2381], ["C", 0.8333, 0.5, 0.2381], ["C", 0.0, 0.8333, 0.2381], ["C", 0.0, 0.3333, 0.2381], ["H", 0.1667, 0.6667, 0.2619], ["H", 0.3333, 0.0, 0.2619], ["H", 0.1667, 0.1667, 0.2619], ["H", 0.3333, 0.5, 0.2619], ["H", 0.5, 0.8333, 0.2619], ["H", 0.5, 0.3333, 0.2619], ["H", 0.6667, 0.6667, 0.2619], ["H", 0.8333, 0.0, 0.2619], ["H", 0.6667, 0.1667, 0.2619], ["H", 0.8333, 0.5, 0.2619], ["H", 0.0, 0.8333, 0.2619], ["H", 0.0, 0.3333, 0.2619], ["O", 0.158, 0.833, 0.6465], ["Al", 0.0439, 0.0523, 0.6823], ["O", 0.331, 0.8357, 0.9117], ["O", 0.8146, 0.9383, 0.8362], ["O", 0.1123, 0.848, 0.7975], ["O", 0.3976, 0.8864, 0.8138], ["O", 0.1184, 0.4378, 0.9143], ["O", 0.9973, 0.5148, 0.6447], ["O", 0.6907, 0.3297, 0.7521], ["O", 0.808, 0.8106, 0.9133], ["O", 0.8491, 0.1917, 0.7431], ["O", 0.2788, 0.6596, 0.8658], ["O", 0.1972, 0.6121, 0.8091], ["Al", 0.4168, 0.7546, 0.8944], ["Sc", 0.3321, 0.9809, 0.9338], ["Al", 0.8022, 0.6552, 0.8965], ["O", 0.0679, 0.2883, 0.8017], ["O", 0.4971, 0.0137, 0.6469], ["Al", 0.5334, 0.2925, 0.7749], ["O", 0.9618, 0.8644, 0.6944], ["O", 0.1565, 0.3277, 0.9645], ["Al", 0.9912, 0.652, 0.9464], ["O", 0.3008, 0.3337, 0.9197], ["O", 0.666, 0.3427, 0.6467], ["Al", 0.5083, 0.4697, 0.7185], ["Al", 0.296, 0.0187, 0.8113], ["Al", 0.793, 0.7452, 0.7192], ["Sc", 0.5318, 0.5941, 0.7857], ["O", 0.8328, 0.6566, 0.6453], ["O", 0.4451, 0.6344, 0.9174], ["O", 0.6533, 0.6226, 0.6914], ["Al", 0.6658, 0.7839, 0.8535], ["Al", 0.0707, 0.6738, 0.8109], ["O", 0.61, 0.6023, 0.7447], ["Al", 0.3673, 0.1786, 0.7123], ["O", 0.8484, 0.5304, 0.697], ["O", 0.4246, 0.2949, 0.7437], ["Al", 0.9184, 0.0767, 0.7405], ["O", 0.7772, 0.7334, 0.7992], ["Al", 0.9911, 0.8102, 0.6596], ["O", 0.5584, 0.0022, 0.7481], ["Al", 0.5482, 0.9997, 0.7897], ["O", 0.8249, 0.1863, 0.965], ["Al", 0.2917, 0.4932, 0.9372], ["O", 0.017, 0.0192, 0.9628], ["O", 0.7669, 0.8955, 0.7275], ["Sc", 0.9166, 0.1661, 0.8317], ["Al", 0.6872, 0.1777, 0.7345], ["O", 0.1493, 0.8132, 0.9621], ["Al", 0.1523, 0.4655, 0.7855], ["O", 0.1118, 0.209, 0.7456], ["Al", 0.1709, 0.0684, 0.8729], ["Sc", 0.1444, 0.3809, 0.7209], ["O", 0.9116, 0.5614, 0.7905], ["Al", 0.6567, 0.1925, 0.9401], ["O", 0.645, 0.5389, 0.9165], ["O", 0.3615, 0.6819, 0.6487], ["O", 0.582, 0.8452, 0.8771], ["O", 0.3099, 0.4522, 0.7767], ["Al", 0.9545, 0.322, 0.9395], ["O", 0.9904, 0.4934, 0.9628], ["O", 0.7372, 0.6606, 0.8604], ["O", 0.4021, 0.0495, 0.6977], ["Al", 0.0119, 0.5436, 0.682], ["Al", 0.5397, 0.1713, 0.6698], ["O", 0.5851, 0.4385, 0.8001], ["Al", 0.3378, 0.3321, 0.6662], ["O", 0.1613, 0.6924, 0.6969], ["O", 0.4933, 0.5001, 0.6466], ["O", 0.1872, 0.3222, 0.6467], ["O", 0.8394, 0.169, 0.6461], ["O", 0.5156, 0.026, 0.9621], ["Al", 0.9492, 0.8244, 0.7786], ["O", 0.4813, 0.1253, 0.7923], ["O", 0.9831, 0.3385, 0.8621], ["Al", 0.703, 0.4999, 0.6716], ["O", 0.9935, 0.1618, 0.9206], ["Al", 0.6127, 0.6727, 0.9358], ["O", 0.3556, 0.4591, 0.6989], ["O", 0.5004, 0.1731, 0.9184], ["O", 0.9998, 0.3836, 0.6942], ["O", 0.9775, 0.6194, 0.8453], ["Sc", 0.8974, 0.5165, 0.7466], ["Al", 0.0679, 0.2823, 0.8888], ["Sc", 0.4994, 0.3484, 0.9334], ["O", 0.5194, 0.3395, 0.6911], ["O", 0.4952, 0.5087, 0.9635], ["O", 0.3676, 0.1944, 0.6456], ["O", 0.5134, 0.6869, 0.827], ["Al", 0.588, 0.8563, 0.7356], ["O", 0.3156, 0.1701, 0.9629], ["Al", 0.5189, 0.678, 0.6704], ["O", 0.8505, 0.6637, 0.9641], ["Sc", 0.0588, 0.5512, 0.8768], ["O", 0.0817, 0.487, 0.7519], ["O", 0.09, 0.1681, 0.8637], ["Sc", 0.7707, 0.569, 0.8222], ["Al", 0.3659, 0.7228, 0.8305], ["O", 0.4903, 0.7784, 0.7018], ["O", 0.2987, 0.6208, 0.964], ["O", 0.9227, 0.9789, 0.7751], ["Al", 0.8603, 0.2108, 0.683], ["O", 0.9566, 0.6376, 0.9077], ["O", 0.7287, 0.0658, 0.8031], ["Al", 0.7565, 0.9081, 0.7972], ["O", 0.689, 0.1873, 0.6946], ["O", 0.6564, 0.8111, 0.6471], ["Al", 0.9438, 0.9732, 0.926], ["O", 0.2235, 0.1724, 0.6926], ["Sc", 0.3411, 0.8336, 0.68], ["Al", 0.1952, 0.2503, 0.781], ["O", 0.9073, 0.7216, 0.7455], ["O", 0.9502, 0.1241, 0.6987], ["O", 0.2581, 0.0152, 0.85], ["O", 0.6476, 0.3258, 0.9642], ["O", 0.8083, 0.2901, 0.9172], ["O", 0.5861, 0.8122, 0.7749], ["O", 0.0116, 0.983, 0.6453], ["Al", 0.1734, 0.1869, 0.9425], ["O", 0.669, 0.8144, 0.9622], ["O", 0.2575, 0.1494, 0.7966], ["O", 0.1337, 0.025, 0.9119]]}, "definitions": "The barrier for holes is the channel's valence edge less the insulator's, and that for electrons is the insulator's conduction edge less the channel's. By our own rule, the glass's valence edge passes over one filled level for every 20 anions, which in oxides usually puts it 0.2 to 0.7 eV under the highest, and with nitrogen can put it further. Its conduction edge passes over up to as many empty levels that are spread over fewer than ten atoms.", "notes_on_the_results": {"known_limit": "Against 12 measured cases on GaN and SiC, ten of this method's conduction edges were within about 0.8 eV, as often high as low. MgO's was about 3 eV too low, and that of an oxide of Al and Ti 1.5 eV too high. So a change in the barrier for electrons between insulators was no better than predicting none. "}, "run_times": ["r²SCAN and HSE06 on the channel's crystal (8 atoms): 8 s on 16 vCPUs (Intel Xeon).", "melt, quench and vibrations of the glass with PET-MAD, 6 runs (125 atoms): 2,991 to 3,122 s each on 4 vCPUs (AMD EPYC).", "r²SCAN relaxation of the glass in the DFT code, 6 runs (125 atoms): 108 to 453 s each on 16 vCPUs (AMD EPYC, Intel Xeon).", "levels of the glass in the DFT code, once with HSE06 and twice with dielectric-dependent PBE0, 6 runs (125 atoms): 178 to 411 s each on 16 vCPUs (AMD EPYC, Intel Xeon).", "melt and quench of the insulator on the channel with PET-MAD, 10 runs (290 atoms): 702 to 3,995 s each on 16 vCPUs (AMD EPYC, Intel Xeon).", "r²SCAN relaxation of the stack in the DFT code, 10 runs (386 atoms): 147 to 350 s each on 16 vCPUs (AMD EPYC, Intel Xeon)."]}